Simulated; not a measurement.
{"series": "Monolayers with Mn as an adatom", "what_changes": "the host", "about": "These values are gathered from the members' own records, and the series may have further members that aren't given here. A pair of members is compared in the methods that have both. The methods disagree on it if two put it in opposite orders, each by more than any stated margin, and it's otherwise too close to tell if one is within that margin. Signs are counted likewise. A percentage is null where the mean size is within the margin. Agreement between methods doesn't show that they're right.", "quantities": [{"quantity": "the neutral defect's formation energy, with every element from its own phase, in eV", "methods_and_checks": ["Plane-wave DFT, of single defects or pairs in free-standing monolayers, in cells of 72 to 252 sites at Γ, with no spin–orbit coupling. Each charge's lowest shape and spin was searched for, and charged cells are corrected to a lone defect. HSE06, r²SCAN+rVV10 and rev-vdW-DF2 are relaxed on their own lattices. The screened hybrid, whose exact exchange follows the sheet's screening, is a single point on HSE06's structure. X_Y is X on a site of Y, v a vacancy, ad an adatom and i an interstitial. The levels missed their lab check, by about 15% of the gap against 12 that were measured on substrates, and ordered those no better than chance. HSE06's type of doping was right in 24 of 26 cases. No formation energy was checked against a measurement."], "members": [{"member": "Mn_ad in MoS₂", "note": "Its reservoir is a metal that HSE06 suits poorly.", "HSE06": 1.82, "r²SCAN+rVV10": 2.19, "rev-vdW-DF2": 3.02}, {"member": "Mn_ad in WS₂", "note": "Its reservoir is a metal that HSE06 suits poorly. At the charge 0, r²SCAN+rVV10 has another shape or spin than HSE06, and rev-vdW-DF2 starts from that.", "HSE06": 2.16, "r²SCAN+rVV10": 2.64, "rev-vdW-DF2": 3.37}, {"member": "Mn_ad in WSe₂", "note": "Its reservoir is a metal that HSE06 suits poorly. At the charge 0, r²SCAN+rVV10 has another shape or spin than HSE06, and rev-vdW-DF2 starts from that.", "HSE06": 2.15, "r²SCAN+rVV10": 2.79, "rev-vdW-DF2": 3.54}, {"member": "Mn_ad in MoSe₂", "note": "Its reservoir is a metal that HSE06 suits poorly.", "HSE06": 1.96, "r²SCAN+rVV10": 2.41, "rev-vdW-DF2": 3.27}, {"member": "Mn_ad in MoTe₂", "note": "Its reservoir is a metal that HSE06 suits poorly.", "HSE06": 1.88, "r²SCAN+rVV10": 2.43, "rev-vdW-DF2": 3.3}, {"member": "Mn_ad in h-BN", "note": "Its reservoir is a metal that HSE06 suits poorly.", "HSE06": 2.23, "r²SCAN+rVV10": 3.17, "rev-vdW-DF2": 3.85}, {"member": "Mn_ad in InSe", "note": "Its reservoir is a metal that HSE06 suits poorly. At the charge 0 the same atoms were 0.3 eV lower as another defect, in HSE06, which isn't counted.", "HSE06": 1.6, "r²SCAN+rVV10": 2.01, "rev-vdW-DF2": 2.54}, {"member": "Mn_ad in phosphorene", "note": "Its reservoir is a metal that HSE06 suits poorly. At the charge 0 the same atoms were 0.3 eV lower as another defect, in HSE06, which isn't counted.", "HSE06": 1.25, "r²SCAN+rVV10": 1.51, "rev-vdW-DF2": 2.11}, {"member": "Mn_ad in PtSe₂", "note": "Its reservoir is a metal that HSE06 suits poorly. At the charge 0 the same atoms were 0.4 eV lower as another defect, in HSE06, which isn't counted.", "HSE06": 0.72, "r²SCAN+rVV10": 1.19, "rev-vdW-DF2": 1.99}, {"member": "Mn_ad in SnS₂", "note": "Its reservoir is a metal that HSE06 suits poorly. At the charge 0 the adatom has sunk in and pushed the atom under it towards the other face, nearly as a split interstitial, so this isn't a plain adatom's value.", "HSE06": -0.39, "r²SCAN+rVV10": -0.03, "rev-vdW-DF2": 0.43}], "agreement": {"margin": 0.1, "all methods": {"on_each_member's_sign": {"agree": 9, "disagree": 1}, "on_each_pair's_order": {"agree": 38, "disagree": 0, "too_close_to_tell": 7}}, "r²SCAN+rVV10 against HSE06": {"on_each_member's_sign": {"agree": 9, "disagree": 0, "too_close_to_tell": 1}, "on_each_pair's_order": {"agree": 40, "disagree": 0, "too_close_to_tell": 5}, "mean_difference": 0.493, "mean_absolute_difference_as_percent_of_the_mean_size": 30.5, "mean_absolute_difference_in_changes_between_members_as_percent_of_their_mean_size": 23.4}, "rev-vdW-DF2 against HSE06": {"on_each_member's_sign": {"agree": 9, "disagree": 1}, "on_each_pair's_order": {"agree": 38, "disagree": 0, "too_close_to_tell": 7}, "mean_difference": 1.2, "mean_absolute_difference_as_percent_of_the_mean_size": 74.5, "mean_absolute_difference_in_changes_between_members_as_percent_of_their_mean_size": 35.0}}}, {"quantity": "the (+1/0) level, in eV above the middle of each method's own gap", "methods_and_checks": ["Plane-wave DFT, of single defects or pairs in free-standing monolayers, in cells of 72 to 252 sites at Γ, with no spin–orbit coupling. Each charge's lowest shape and spin was searched for, and charged cells are corrected to a lone defect. HSE06, r²SCAN+rVV10 and rev-vdW-DF2 are relaxed on their own lattices. The screened hybrid, whose exact exchange follows the sheet's screening, is a single point on HSE06's structure. X_Y is X on a site of Y, v a vacancy, ad an adatom and i an interstitial. The levels missed their lab check, by about 15% of the gap against 12 that were measured on substrates, and ordered those no better than chance. HSE06's type of doping was right in 24 of 26 cases. No formation energy was checked against a measurement."], "members": [{"member": "Mn_ad in MoS₂", "note": "HSE06's gap is 2.22 eV.", "HSE06": 0.54, "screened hybrid": 0.56, "r²SCAN+rVV10": 0.43, "rev-vdW-DF2": 0.16}, {"member": "Mn_ad in WS₂", "note": "HSE06's gap is 2.36 eV. At the charge 0, r²SCAN+rVV10 has another shape or spin than HSE06, and rev-vdW-DF2 starts from that.", "HSE06": 0.46, "screened hybrid": 0.68, "r²SCAN+rVV10": 0.47, "rev-vdW-DF2": 0.08}, {"member": "Mn_ad in WSe₂", "note": "HSE06's gap is 2.08 eV. At the charge 0, r²SCAN+rVV10 has another shape or spin than HSE06, and rev-vdW-DF2 starts from that.", "HSE06": 0.14, "screened hybrid": 0.41, "r²SCAN+rVV10": 0.31, "rev-vdW-DF2": -0.02}, {"member": "Mn_ad in MoSe₂", "note": "HSE06's gap is 1.98 eV.", "HSE06": 0.32, "screened hybrid": 0.38, "r²SCAN+rVV10": 0.33, "rev-vdW-DF2": 0.08}, {"member": "Mn_ad in MoTe₂", "note": "HSE06's gap is 1.57 eV.", "HSE06": 0.12, "screened hybrid": 0.22, "r²SCAN+rVV10": 0.2, "rev-vdW-DF2": 0.07}, {"member": "Mn_ad in h-BN", "note": "HSE06's gap is 5.67 eV.", "HSE06": -1.33, "screened hybrid": -0.96, "r²SCAN+rVV10": -1.22, "rev-vdW-DF2": -1.42}, {"member": "Mn_ad in InSe", "note": "HSE06's gap is 2.27 eV. At the charge +1, r²SCAN+rVV10 has another shape or spin than HSE06, and rev-vdW-DF2 starts from that. At the charge 0 the same atoms were 0.3 eV lower as another defect, in HSE06, which isn't counted.", "HSE06": 0.46, "screened hybrid": 0.54, "r²SCAN+rVV10": 0.28, "rev-vdW-DF2": 0.37}, {"member": "Mn_ad in phosphorene", "note": "HSE06's gap is 1.60 eV. At the charge 0 the same atoms were 0.3 eV lower as another defect, in HSE06, which isn't counted.", "HSE06": -0.11, "screened hybrid": -0.2, "r²SCAN+rVV10": -0.32, "rev-vdW-DF2": -0.61}, {"member": "Mn_ad in PtSe₂", "note": "HSE06's gap is 1.98 eV. At the charge +1, r²SCAN+rVV10 has another shape or spin than HSE06, and rev-vdW-DF2 starts from that. At the charge 0 the same atoms were 0.4 eV lower as another defect, in HSE06, which isn't counted.", "HSE06": -0.23, "screened hybrid": -0.15, "r²SCAN+rVV10": -0.16, "rev-vdW-DF2": -0.06}, {"member": "Mn_ad in SnS₂", "note": "HSE06's gap is 2.52 eV. At the charges +1 and 0 the adatom has sunk in and pushed the atom under it towards the other face, nearly as a split interstitial, so this isn't a plain adatom's value.", "HSE06": 0.36, "screened hybrid": 0.41, "r²SCAN+rVV10": 0.36, "rev-vdW-DF2": 0.27}], "agreement": {"margin": 0.1, "all methods": {"on_each_member's_sign": {"agree": 5, "disagree": 0, "too_close_to_tell": 5}, "on_each_pair's_order": {"agree": 24, "disagree": 5, "too_close_to_tell": 16}}, "screened hybrid against HSE06": {"on_each_member's_sign": {"agree": 10, "disagree": 0}, "on_each_pair's_order": {"agree": 35, "disagree": 0, "too_close_to_tell": 10}, "mean_difference": 0.116, "mean_absolute_difference_as_percent_of_the_mean_size": 32.9, "mean_absolute_difference_in_changes_between_members_as_percent_of_their_mean_size": 27.0}, "r²SCAN+rVV10 against HSE06": {"on_each_member's_sign": {"agree": 10, "disagree": 0}, "on_each_pair's_order": {"agree": 30, "disagree": 1, "too_close_to_tell": 14}, "mean_difference": -0.005, "mean_absolute_difference_as_percent_of_the_mean_size": 23.3, "mean_absolute_difference_in_changes_between_members_as_percent_of_their_mean_size": 26.0}, "rev-vdW-DF2 against HSE06": {"on_each_member's_sign": {"agree": 5, "disagree": 0, "too_close_to_tell": 5}, "on_each_pair's_order": {"agree": 28, "disagree": 2, "too_close_to_tell": 15}, "mean_difference": -0.181, "mean_absolute_difference_as_percent_of_the_mean_size": 52.8, "mean_absolute_difference_in_changes_between_members_as_percent_of_their_mean_size": 40.6}}}, {"quantity": "the (0/-1) level, in eV above the middle of each method's own gap", "methods_and_checks": ["Plane-wave DFT, of single defects or pairs in free-standing monolayers, in cells of 72 to 252 sites at Γ, with no spin–orbit coupling. Each charge's lowest shape and spin was searched for, and charged cells are corrected to a lone defect. HSE06, r²SCAN+rVV10 and rev-vdW-DF2 are relaxed on their own lattices. The screened hybrid, whose exact exchange follows the sheet's screening, is a single point on HSE06's structure. X_Y is X on a site of Y, v a vacancy, ad an adatom and i an interstitial. The levels missed their lab check, by about 15% of the gap against 12 that were measured on substrates, and ordered those no better than chance. HSE06's type of doping was right in 24 of 26 cases. No formation energy was checked against a measurement."], "members": [{"member": "Mn_ad in MoS₂", "note": "No such level was found in or near the gap."}, {"member": "Mn_ad in WS₂", "note": "No such level was found in or near the gap."}, {"member": "Mn_ad in WSe₂", "note": "No such level was found in or near the gap."}, {"member": "Mn_ad in MoSe₂", "note": "HSE06's gap is 1.98 eV. In HSE06 and the screened hybrid the perfect sheet's own level for trapped electrons is deeper than this one or within 0.2 eV of it, so in this step the defect holds them little better, if at all. At the charge -1, r²SCAN+rVV10 has another shape or spin than HSE06, and rev-vdW-DF2 starts from that.", "HSE06": 1.12, "screened hybrid": 1.14, "r²SCAN+rVV10": 1.07, "rev-vdW-DF2": 0.93}, {"member": "Mn_ad in MoTe₂", "note": "HSE06's gap is 1.57 eV. In HSE06 and the screened hybrid the perfect sheet's own level for trapped electrons is deeper than this one or within 0.2 eV of it, so in this step the defect holds them little better, if at all.", "HSE06": 0.68, "screened hybrid": 0.75, "r²SCAN+rVV10": 0.73}, {"member": "Mn_ad in h-BN", "note": "HSE06's gap is 5.67 eV.", "HSE06": 3.08, "screened hybrid": 3.28, "r²SCAN+rVV10": 2.32, "rev-vdW-DF2": 2.16}, {"member": "Mn_ad in InSe", "note": "HSE06's gap is 2.27 eV. At the charge 0 the same atoms were 0.3 eV lower as another defect, in HSE06, which isn't counted."}, {"member": "Mn_ad in phosphorene", "note": "No such level was found in or near the gap."}, {"member": "Mn_ad in PtSe₂", "note": "HSE06's gap is 1.98 eV. The defect overlaps its images, so this value depends on the cell's size. In r²SCAN+rVV10 it moves by +0.13 eV from Γ to the zone's boundary. At the charge -1, r²SCAN+rVV10 has another shape or spin than HSE06, and rev-vdW-DF2 starts from that. At the charge 0 the same atoms were 0.4 eV lower as another defect, in HSE06, which isn't counted.", "HSE06": 0.85, "screened hybrid": 0.82, "r²SCAN+rVV10": 0.81, "rev-vdW-DF2": 0.62}, {"member": "Mn_ad in SnS₂", "note": "No such level was found in or near the gap."}]}]}